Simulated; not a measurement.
{"formula": "Y3Ir6P5", "space_group": "Pmmn", "property": "Bader charges", "method": {"name": "r²SCAN, with Bader's analysis of the density", "program": "our DFT code", "known_error": "In our tests on over 100 crystals, our DFT code's and VASP's mean charges of an element differed by 0.01 e in the median, and by about 0.3 e at most, in perchlorates, where our DFT code's match a calculation with all the electrons."}, "notes": ["Sites are numbered by element in the order of the structure's list, and are given only where an element's atoms differ by 0.05 e or more.", "A Bader charge is not an oxidation state: in a salt it's usually smaller, and in an alloy it also counts how the atoms share the space.", "Our own script averages the atoms' charges, and gives any maximum of the density on a bond between two like atoms of a non-metal or metalloid to those atoms.", "Electrons between the atoms, as in an electride, count as an atom's unless the density has a maximum there.", "The values leave out spin–orbit coupling."], "values": {"mean_charges_e": {"Y": 1.78, "Ir": -0.62, "P": -0.33}, "charges_of_unlike_sites_e": {"Ir1": -0.73, "Ir2": -0.58, "Ir3": -0.55, "Ir4": -0.64, "P1": -0.58, "P2": -0.33, "P3": -0.2}, "mean_basin_volumes_Å3": {"Y": 13.8, "Ir": 18.6, "P": 15.1}}, "structure": {"origin_choice": 2, "cell": {"a": 3.839, "b": 12.06, "c": 9.88}, "sites": [["Y", "2a", 0.25, 0.25, 0.2306], ["Y", "4e", 0.25, 0.5985, 0.2592], ["Ir", "2b", 0.25, 0.75, 0.0196], ["Ir", "2b", 0.25, 0.75, 0.5229], ["Ir", "4e", 0.25, 0.0823, 0.475], ["Ir", "4e", 0.25, 0.5498, 0.8883], ["P", "2a", 0.25, 0.25, 0.6155], ["P", "4e", 0.25, 0.1304, 0.9691], ["P", "4e", 0.25, 0.579, 0.6592]], "relaxed_in": "r²SCAN", "starting_structure": "a calculated one from the Alexandria database"}, "ground_state": {"method": "r²SCAN", "program": "our DFT code", "energy_above_hull_meV_per_atom": 86, "magnetic_order": "none"}, "run_times": {"this_property": ["Our DFT code, r²SCAN single point with Bader charges (28 atoms, 216 k-points): 63 s on 16 vCPUs (Intel Xeon)."]}}